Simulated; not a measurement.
{"formula": "BaIn2O4", "space_group": "Fd-3m", "property": "effective masses", "method": {"name": "r²SCAN without spin–orbit coupling or phonons, as the bare bands' conductivity masses, averaged over each edge's carriers at 300 K", "program": "The DFT code and BoltzTraP2 26.3.1", "known_error": "We have no test on bands as narrow as its holes', whose masses depend strongly on the functional, and whose real carriers often hop as small polarons, while in our tests the electrons' masses of 12 semiconductors were 8% off HSE06's."}, "notes": ["The distance to the next band is the least at one k-point, among the states within 0.1 eV of the edge.", "Spin–orbit coupling on its heavy atoms can change the masses markedly.", "The remaining notes are on the crystal's structure and ground state.", "The gap of an oxide of Zn, Cd, In or tetravalent Sn in r²SCAN is often half the real one."], "caution": "Some of these results are doubtful; see the notes after them.", "structure": {"origin_choice": 2, "cell": {"a": 9.654}, "sites": [["Ba", "8a", 0.125, 0.125, 0.125], ["In", "16d", 0.5, 0.5, 0.5], ["O", "32e", 0.2717, 0.2717, 0.2717]], "relaxed_in": "r²SCAN", "starting_structure": "a calculated one from the Open Quantum Materials Database"}, "values": {"electron_mass_mₑ": 0.32, "electron_density_of_states_mass_mₑ": 0.32, "effective_density_of_conduction_states_at_300_K_per_cm3": 4.5e+18, "conduction_bottom_at": "Γ", "distance_to_the_next_conduction_band_eV": 3.82, "hole_mass_mₑ": 11, "hole_density_of_states_mass_mₑ": 32, "effective_density_of_valence_states_at_300_K_per_cm3": 4.5e+21, "valence_top_at": "X", "distance_to_the_next_valence_band_eV": 0.0}, "ground_state": {"method": "r²SCAN", "program": "dft", "energy_above_hull_meV_per_atom": 65, "magnetic_order": "none"}, "notes_on_the_results": {"notes": ["Two bands meet at the valence top.", "HSE06 puts the valence top at L, so the holes' masses may differ from these.", "The remaining notes are on the crystal's structure and ground state.", "The crystal lies 65 meV per atom above another structure of this formula, one from OQMD in space group P2_1/m.", "Another structure of this formula, one from the Materials Project in space group P2_1/c, lies 45 meV per atom below the crystal."]}, "run_times": {"this_property": ["r²SCAN single point with band energies, 3 runs (14 atoms, 4×4×4 k-mesh): from 7 s (bands at 16 k-points) to 8 s (bands at 21 k-points) on 4 vCPUs (AMD EPYC), summing to 23 s.", "r²SCAN single point with band energies, 3 runs (14 atoms, 4×4×4 k-mesh): from 11 s (bands at 96 k-points) to 21 s (bands at 320 k-points) on 16 vCPUs (AMD EPYC), summing to 43 s.", "BoltzTraP2, band interpolation and Boltzmann transport (14 atoms, 8 bands, 117 irreducible k-points): 7 s on 4 vCPUs (AMD EPYC).", "Together these used 13 vCPU-minutes."]}}